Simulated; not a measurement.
{"formula": "Ca5Sn2Sb6", "space_group": "Pbam", "property": "Mössbauer parameters", "of": {"nucleus": "119Sn"}, "method": {"name": "r²SCAN+rVV10", "program": "dft", "known_error": "In our tests its isomer shifts missed 27 measured ones by 0.12 mm/s on average, and its splittings were typically a quarter off, and too large for tin(II)."}, "notes": ["The parameters are for atoms at rest. Velocities are for the γ ray of 23.87 keV. The splitting has the sign of eQVzz, for the excited level's tabulated quadrupole moment Q of −132 mb (Stone, IAEA, INDC(NDS)-0833, 2021).", "The isomer shift is against CaSnO₃ or SnO₂, from the density at the nucleus by a straight line that is fitted to the measured shifts of 27 sites. How well it ranks similar crystals hasn't been tested.", "Spin–orbit coupling is left out, which can move the gradients at and beside Sn and Sb. In our tests it moved some heavy elements' by next to nothing, and Bi's in Bi₂Se₃ by over half.", "The remaining notes are on the crystal's structure and ground state.", "The ground state's band edges weren't searched for again with spin–orbit coupling, so its gap with that may be too wide. The ground state's two gaps alone don't show whether spin–orbit coupling has inverted the bands."], "caution": "The crystal's structure or ground state is in some doubt; see the notes after the results.", "values": {"sites": {"Sn": {"isomer_shift_mm_per_s": 1.87, "quadrupole_splitting_mm_per_s": 0.09, "Vzz_1e21_V_per_m2": -1.04, "asymmetry": 0.76, "Vzz_axis": "at 53° to its shortest bond (to Sb)"}}}, "structure": {"cell": {"a": 12.285, "b": 14.587, "c": 4.418}, "sites": [["Ca", "2a", 0, 0, 0], ["Ca", "4g", 0.1282, 0.2349, 0], ["Ca", "4g", 0.1301, 0.56, 0], ["Sn", "4h", 0.2228, 0.8921, 0.5], ["Sb", "4g", 0.1251, 0.7976, 0], ["Sb", "4h", 0.0488, 0.3725, 0.5], ["Sb", "4h", 0.1723, 0.0809, 0.5]], "relaxed_in": "r²SCAN+rVV10", "starting_structure": "a guess, made by putting other elements into another crystal's structure, and relaxing or resizing it with learned potentials"}, "ground_state": {"method": "r²SCAN+rVV10", "program": "dft", "energy_above_hull_meV_per_atom": 0, "magnetic_order": "none"}, "notes_on_the_results": {"notes": ["By Löwdin's projections, Sn's valence shell holds 1.36 s and 2.55 p electrons, of which the p orbital along the axis of Vzz holds 0.85 electrons, and the two across it 0.85 each on average. These counts move charge from anions to cations, so they compare only between sites with like neighbours, and to about 0.03 electron. In our tests an imbalance of under 0.2 electron followed the gradient poorly. In a few test crystals an s electron was worth about +3.6 mm/s of shift, and a p electron −0.4.", "The remaining notes are on the crystal's structure and ground state.", "In r²SCAN+rVV10, a gap as narrow as this crystal's is often half the real one, or less."]}, "run_times": {"this_property": ["r²SCAN+rVV10 single point with electric field gradients (26 atoms, 60 k-points): 33 s on 16 vCPUs (Intel Xeon).", "r²SCAN+rVV10 single point (26 atoms, 60 k-points): 49 s on 16 vCPUs (Intel Xeon).", "Together these used 22 vCPU-minutes."]}}